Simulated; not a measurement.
{"formula": "ScMoF6", "space_group": "Fm-3m", "property": "electric field gradients and quadrupole couplings", "method": {"name": "r²SCAN+U (U = 2.7 eV on Mo)", "program": "dft", "known_error": "In our tests on 74 crystals, none a known magnet or with a U, 83 quadrupole couplings lay typically 10% from the measured ones, but small ones can be far off, and in four salts with nearly degenerate d orbitals Fe's Mössbauer splittings were mostly 1.6 to 3 times too large."}, "notes": ["The gradients are for atoms at rest. Vzz is the tensor's principal value of largest size. A coupling is the size of eQVzz/h, for the isotope's tabulated quadrupole moment Q (Stone, IAEA, INDC(NDS)-0833, 2021).", "The gradients are those of the magnetic state, whose order, uneven filling of the orbitals or slight distortion can give a site a gradient or an asymmetry that the structure's symmetry forbids. Where it makes a site's atoms differ, the largest is given. An NQR line leaves out the hyperfine field of that order, which would split it.", "The remaining notes are on the crystal's structure and ground state.", "The gap in r²SCAN+U may be too narrow, but a U on Mo or W can also open a gap in a crystal that is really a metal.", "r²SCAN+U can choose the wrong magnetic order, or give one to a crystal that really has none."], "values": {"sites": {"Sc": {"Vzz_1e21_V_per_m2": 0.0}, "Mo": {"Vzz_1e21_V_per_m2": 0.009, "asymmetry": 0.0, "isotope": "95Mo", "quadrupole_coupling_size_MHz": 0.005, "highest_NQR_line_MHz": 0.0015}, "F": {"Vzz_1e21_V_per_m2": 9.82, "asymmetry": 0.0, "Vzz_axis": "along ⟨100⟩ (along its bonds to Mo and Sc)"}}}, "structure": {"cell": {"a": 8.139}, "sites": [["Sc", "4a", 0, 0, 0], ["Mo", "4b", 0.5, 0.5, 0.5], ["F", "24e", 0.2471, 0, 0]], "relaxed_in": "r²SCAN+U (U = 2.7 eV on Mo)", "starting_structure": "a calculated one, made by putting other elements into a structure from the Materials Project or the Crystallography Open Database and relaxing it with the learned potential PET-OMat"}, "ground_state": {"method": "r²SCAN+U", "program": "dft", "energy_above_hull_meV_per_atom": 6, "magnetic_order": "antiferromagnetic"}, "notes_on_the_results": {"notes": ["Among the atoms of F, Vzz lies along 3 different directions.", "By Löwdin's projections, F's p orbital along the axis of Vzz holds 1.78 electrons, and the two across it 1.93 each on average. These counts move charge from anions to cations, so they compare only between sites with like neighbours, and to about 0.03 electron. In our tests an imbalance of under 0.2 electron followed the gradient poorly."]}, "run_times": {"this_property": ["r²SCAN+U single point with electric field gradients (16 atoms, 216 k-points, spin-polarised): 16 s on 16 vCPUs (AMD EPYC).", "r²SCAN+U single point (16 atoms, 216 k-points, spin-polarised): 19 s on 16 vCPUs (AMD EPYC).", "Together these used 9.3 vCPU-minutes."]}}